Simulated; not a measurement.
{"material": "amorphous SiO₂/largely crystalline HfO₂ with an oxide layer of 50% C and 50% Dy", "family": "dipole layers between amorphous silica and largely crystalline hafnia", "design": {"dopant": "Dy", "codopant": "C", "share": 50}, "added_cations_1e14_per_cm2": {"C": 3.63, "Dy": 3.63}, "method": "Learned potentials made this structure. NEP89 quenched the two films, and PET-MAD relaxed them, and then, with every mass set to 25 u, melted the middle of the stack at 5000 K, held it at 3200 K for 4.5 ps, cooled it to 1400 K in 9 ps and then to 100 K, and relaxed it. r²SCAN in our DFT code at 500 eV (PAW, Γ point, dipole correction) then relaxed it for up to 12 steps, towards 0.12 eV/Å. Atoms tagged 0 stayed where the potentials put them, and those tagged 2 moved as one body. The undoped stacks' and crystalline oxides' values were calculated beforehand in our DFT code, with the same PAW files. A threshold shift is the vacuum step of a blank, which is the same stack with a layer of HfO₂, less this stack's. The learned potential is poor for open 4f shells, so it melted Y in place of Dy, and only the DFT relaxation tells the two apart. There Dy is trivalent, with its 4f electrons held in the core, so their levels are left out of the gap. In trials with C alone, no chain of bonds joined the silica to the hafnia in 12 of 16 cells. The shift of such a cell is that of two separate faces with the oxide between them, and not of a bonded gate stack. About half of the carbon was free CO₂.", "check_against_measurements": "This method missed its check: for six elements, differences between mean shifts were 0.32 V off, where 0.25 was allowed and predicting no change gives 0.44. That supports a large change's direction, and not its size. The other quantities are unchecked. No measured shift was compared for C. Measured with Dy alone, in other stacks: about −0.25 V from a 1 nm cap, of which an unknown share reached the interface (Van Elshocht et al., Journal of Vacuum Science and Technology B 27, 209, 2009).", "limits": "There is no silicon channel, gate metal or fixed charge, and the layer was put at the interface by hand. The potentials have no explicit long-range electrostatics. PET-MAD's energies favour large dipoles more than r²SCAN's do, so it probably exaggerates differences between layers. The slab's free faces can set its gap. The melt's height is fixed by an assumed volume for each oxide, which the added thickness mostly repeats.", "note": "This is one small glass. Its step scatters from glass to glass by 0.6 to 1.2 V, depending on the layer, so only the mean of many is a prediction. A state's shares are as our DFT code divides it among the atoms, and another division would give other shares.", "caution": "Some of these results are doubtful; see the notes after them.", "zero_of_the_shifts": "The blank only adds HfO₂ to HfO₂, which should shift nothing, yet its vacuum step lies 0.26 ± 0.05 V from that of the stack with no layer, for an unknown cause. So the zero of these shifts is unsure by about that much, and those from the blank were mostly more negative than the measured ones.", "threshold_shift_of_all_cells_V": {"mean": -0.302, "standard_error": 0.087, "cells": 124, "mean_from_the_stack_with_no_layer": -0.033}, "r2SCAN": {"vacuum_step_hafnia_less_silica_eV": -2.107, "slab_gap_eV": 3.977, "highest_filled_state_shares": {"O": 0.93, "Si": 0.0, "Hf": 0.06, "Dy": 0.0, "C": 0.0}, "lowest_empty_state_shares": {"O": 0.39, "Si": 0.0, "Hf": 0.61, "Dy": 0.0, "C": 0.0}, "threshold_shift_V": 0.163, "largest_force_left_eV_per_angstrom": 1.191, "dopants": {"C": {"effective_coordination_number": 2.7, "oxygen_bond_angstrom": 1.257, "share_of_its_oxygens_on_Si": 0.0, "share_of_its_oxygens_on_Hf": 0.55}, "Dy": {"effective_coordination_number": 5.16, "oxygen_bond_angstrom": 2.26, "share_of_its_oxygens_on_Si": 0.24, "share_of_its_oxygens_on_Hf": 0.71}}, "Si_O_Si_bridges": 44, "oxygens_on_one_Si": 8, "O_O_bonds": 0}, "structure_from_the_learned_potentials": {"cell_angstrom": [10.5, 10.5, 30.0], "elements": "O O O O O Si Si O Si Si Si Si O O O O O O Si O O O Si O Si Si O Si Si O O O O O O Si O O O O Si O O O O Si Si Si O O O Si Si Si O O O O O O O Si O O O Si O O Si Si O O Hf Hf O Hf Hf O Hf O O O O O Hf O O O O Hf O O Hf Hf Hf Hf Hf O Hf O O Hf Hf O O O O O O O O Hf O O Hf O Hf O O O O O Hf O O Hf O O O O O Hf O O O O Hf O Hf O O O Hf O O Dy O O O O Dy Dy O O O C O C O C O O O C O Dy", "tags": "1110001010101101001111000100110001011100111010110101001111011100011100002121211222111211111221211111222121112222222222212111111221222111211212221111111111111111111111", "positions_angstrom": [[7.781, 0.64, 10.153], [0.376, 8.238, 12.45], [10.039, 0.224, 14.728], [3.056, 2.138, 5.45], [9.836, 2.84, 7.743], [6.588, 8.017, 8.7], [10.146, 5.501, 10.048], [6.633, 6.939, 7.496], [2.825, 8.243, 9.514], [5.746, 5.693, 7.008], [7.938, 4.257, 11.395], [9.728, 3.36, 6.189], [9.699, 9.536, 10.487], [4.35, 2.141, 12.589], [7.892, 8.933, 8.545], [3.01, 0.569, 11.123], [4.562, 0.267, 6.618], [6.863, 2.815, 7.683], [6.89, 7.089, 11.785], [2.46, 3.062, 11.111], [7.156, 2.84, 11.326], [6.606, 7.561, 10.237], [1.737, 2.535, 6.284], [1.404, 1.349, 7.36], [3.181, 6.99, 6.863], [10.5, 8.203, 10.9], [0.522, 5.616, 8.692], [4.098, 9.515, 7.484], [10.028, 1.385, 13.561], [4.042, 9.692, 12.978], [2.936, 9.624, 8.636], [5.341, 8.984, 8.373], [10.031, 4.957, 6.314], [0.744, 1.367, 12.414], [1.696, 6.51, 6.462], [1.713, 1.598, 11.108], [3.784, 8.234, 10.8], [3.102, 7.083, 13.103], [3.284, 7.019, 8.498], [5.412, 4.876, 8.369], [4.361, 0.562, 12.125], [0.715, 1.576, 9.822], [0.637, 5.12, 11.26], [1.871, 3.975, 7.052], [6.907, 5.47, 11.617], [6.883, 3.196, 6.088], [3.493, 5.508, 13.476], [4.052, 3.297, 11.443], [3.531, 8.483, 6.362], [4.215, 4.727, 12.232], [0.426, 2.668, 5.328], [4.101, 8.161, 12.376], [5.512, 3.273, 8.483], [0.095, 1.511, 8.316], [1.316, 8.104, 9.972], [8.082, 7.685, 12.693], [8.845, 4.508, 10.032], [2.14, 4.749, 13.886], [6.562, 4.777, 5.959], [5.985, 0.449, 11.858], [8.587, 1.154, 12.734], [8.678, 10.066, 9.368], [9.449, 0.382, 8.218], [4.343, 6.039, 6.283], [8.344, 2.953, 5.481], [7.399, 1.261, 11.592], [4.944, 3.089, 10.06], [5.55, 7.52, 12.603], [0.892, 5.282, 7.154], [4.426, 1.811, 6.241], [4.299, 2.592, 7.664], [5.72, 2.302, 5.393], [7.375, 1.706, 24.242], [0.343, 2.685, 20.414], [2.122, 0.562, 24.661], [2.217, 0.288, 19.194], [3.874, 1.712, 24.241], [9.23, 4.195, 21.025], [7.197, 7.59, 20.609], [2.119, 5.816, 24.669], [0.372, 2.966, 22.663], [9.122, 8.256, 24.61], [8.645, 2.77, 16.686], [5.667, 0.965, 16.282], [0.293, 8.434, 20.457], [5.627, 0.562, 24.664], [1.609, 5.442, 16.992], [3.547, 9.258, 18.93], [3.343, 8.768, 16.164], [7.481, 0.302, 20.427], [6.12, 1.731, 20.408], [0.37, 5.491, 22.854], [3.87, 6.966, 24.239], [2.927, 6.702, 16.113], [9.123, 9.623, 23.132], [3.851, 2.738, 20.485], [9.191, 5.379, 19.182], [7.396, 8.28, 18.631], [2.232, 5.236, 18.977], [7.916, 3.465, 18.659], [9.12, 5.814, 24.672], [0.371, 1.709, 24.242], [5.623, 9.627, 23.136], [6.007, 9.38, 20.962], [5.622, 5.818, 24.668], [2.071, 9.44, 21.018], [8.944, 9.404, 21.025], [2.009, 1.587, 20.824], [7.374, 0.241, 22.844], [5.621, 3.004, 24.616], [9.123, 3.0, 24.624], [2.121, 9.63, 23.133], [2.119, 8.257, 24.605], [0.371, 8.217, 22.652], [7.373, 6.963, 24.241], [0.371, 0.244, 22.846], [9.122, 4.373, 23.149], [7.381, 2.964, 22.663], [5.618, 8.258, 24.611], [5.509, 4.113, 21.045], [3.873, 8.218, 22.653], [10.193, 5.911, 14.493], [0.272, 4.581, 13.102], [2.143, 4.119, 20.86], [9.004, 5.69, 17.308], [7.334, 3.357, 20.638], [1.943, 6.971, 20.024], [7.377, 8.213, 22.654], [3.871, 5.49, 22.856], [0.593, 1.601, 18.644], [3.875, 0.244, 22.848], [5.622, 4.378, 23.146], [2.124, 3.003, 24.616], [0.385, 9.483, 18.853], [8.873, 1.727, 20.617], [8.594, 9.0, 16.865], [0.37, 6.965, 24.238], [4.201, 5.758, 14.953], [3.665, 8.1, 20.383], [9.121, 0.557, 24.662], [6.663, 3.863, 16.891], [7.374, 5.49, 22.855], [2.119, 4.376, 23.145], [3.874, 2.966, 22.659], [9.347, 7.046, 20.223], [10.277, 4.488, 16.149], [1.833, 10.312, 16.783], [1.226, 8.288, 15.937], [0.393, 4.263, 18.974], [3.78, 6.47, 17.872], [9.634, 8.084, 14.072], [5.556, 5.352, 18.478], [3.762, 1.467, 19.011], [10.371, 2.846, 14.314], [8.902, 4.181, 12.647], [2.132, 9.168, 16.284], [3.965, 2.538, 16.205], [7.992, 9.187, 17.944], [5.318, 6.964, 20.174], [7.713, 3.348, 17.333], [9.56, 6.974, 10.389], [7.297, 5.586, 19.872], [3.885, 4.12, 18.959], [4.81, 1.749, 16.247], [8.005, 10.421, 18.434], [10.098, 0.357, 17.063]]}, "structure_after_r2SCAN": {"cell_angstrom": [10.5, 10.5, 30.0], "elements": "O O O O O Si Si O Si Si Si Si O O O O O O Si O O O Si O Si Si O Si Si O O O O O O Si O O O O Si O O O O Si Si Si O O O Si Si Si O O O O O O O Si O O O Si O O Si Si O O Hf Hf O Hf Hf O Hf O O O O O Hf O O O O Hf O O Hf Hf Hf Hf Hf O Hf O O Hf Hf O O O O O O O O Hf O O Hf O Hf O O O O O Hf O O Hf O O O O O Hf O O O O Hf O Hf O O O Hf O O Dy O O O O Dy Dy O O O C O C O C O O O C O Dy", "tags": "1110001010101101001111000100110001011100111010110101001111011100011100002121211222111211111221211111222121112222222222212111111221222111211212221111111111111111111111", "positions_angstrom": [[7.684, 0.738, 9.965], [0.36, 8.24, 12.362], [9.848, -0.216, 14.28], [3.056, 2.138, 5.45], [9.836, 2.84, 7.743], [6.588, 8.017, 8.7], [10.155, 5.514, 10.031], [6.633, 6.939, 7.496], [2.758, 8.232, 9.483], [5.746, 5.693, 7.008], [8.047, 4.226, 11.492], [9.728, 3.36, 6.189], [9.588, 9.556, 10.491], [4.423, 2.02, 12.597], [7.892, 8.933, 8.545], [3.207, 0.559, 10.936], [4.562, 0.267, 6.618], [6.863, 2.815, 7.683], [6.837, 7.035, 11.73], [2.446, 2.972, 11.324], [7.177, 2.859, 11.411], [6.524, 7.495, 10.203], [1.737, 2.535, 6.284], [1.404, 1.349, 7.36], [3.181, 6.99, 6.863], [10.44, 8.227, 10.838], [0.522, 5.616, 8.692], [4.098, 9.515, 7.484], [10.098, 1.014, 13.238], [4.074, 9.612, 12.892], [2.936, 9.624, 8.636], [5.341, 8.984, 8.373], [10.031, 4.957, 6.314], [0.904, 0.86, 12.238], [1.696, 6.51, 6.462], [1.82, 1.448, 11.026], [3.624, 8.111, 10.835], [3.115, 6.933, 13.186], [3.284, 7.019, 8.498], [5.412, 4.876, 8.369], [4.446, 0.469, 12.058], [0.777, 1.619, 9.796], [0.744, 5.172, 11.175], [1.871, 3.975, 7.052], [7.003, 5.43, 11.667], [6.883, 3.196, 6.088], [3.777, 5.403, 13.49], [4.115, 3.188, 11.474], [3.531, 8.483, 6.362], [4.408, 4.613, 12.227], [0.426, 2.668, 5.328], [4.035, 8.055, 12.381], [5.512, 3.273, 8.483], [0.095, 1.511, 8.316], [1.21, 8.174, 9.837], [7.979, 7.754, 12.564], [8.923, 4.443, 10.11], [2.375, 4.628, 13.801], [6.562, 4.777, 5.959], [6.05, 0.364, 11.785], [8.678, 1.064, 12.424], [8.626, 10.102, 9.333], [9.449, 0.382, 8.218], [4.343, 6.039, 6.283], [8.344, 2.953, 5.481], [7.397, 1.253, 11.46], [4.944, 3.021, 10.063], [5.449, 7.308, 12.56], [0.892, 5.282, 7.154], [4.426, 1.811, 6.241], [4.299, 2.592, 7.664], [5.72, 2.302, 5.393], [6.637, 1.264, 23.334], [-0.415, 2.294, 19.564], [1.384, 0.121, 23.754], [1.55, -0.059, 18.41], [3.136, 1.271, 23.334], [8.464, 3.828, 20.13], [6.427, 7.202, 19.688], [1.381, 5.374, 23.762], [-0.366, 2.524, 21.755], [8.384, 7.814, 23.703], [7.833, 2.365, 15.636], [4.786, 0.592, 15.635], [-0.467, 8.023, 19.606], [4.889, 0.121, 23.757], [1.114, 4.671, 16.266], [2.959, 8.992, 18.146], [2.707, 8.378, 15.433], [6.773, -0.076, 19.531], [5.436, 1.37, 19.382], [-0.368, 5.05, 21.947], [3.132, 6.524, 23.331], [1.951, 6.227, 15.311], [8.385, 9.182, 22.225], [3.175, 2.43, 19.585], [8.43, 5.018, 18.287], [6.627, 7.832, 17.648], [1.52, 4.826, 18.228], [7.595, 2.899, 17.786], [8.382, 5.372, 23.764], [-0.367, 1.267, 23.334], [4.886, 9.186, 22.228], [5.358, 8.991, 20.041], [4.884, 5.377, 23.761], [1.342, 8.998, 20.124], [8.204, 9.008, 20.135], [1.277, 1.214, 19.991], [6.637, -0.201, 21.936], [4.884, 2.563, 23.708], [8.385, 2.559, 23.717], [1.383, 9.188, 22.225], [1.381, 7.816, 23.697], [-0.367, 7.776, 21.744], [6.635, 6.522, 23.334], [-0.367, -0.197, 21.939], [8.384, 3.932, 22.242], [6.644, 2.522, 21.755], [4.88, 7.817, 23.703], [4.795, 3.696, 20.221], [3.135, 7.776, 21.745], [10.64, 5.742, 14.184], [0.608, 4.272, 12.855], [1.437, 3.719, 20.006], [8.388, 5.328, 16.389], [6.583, 3.002, 19.678], [0.992, 6.55, 19.23], [6.639, 7.771, 21.747], [3.133, 5.049, 21.948], [-0.065, 1.304, 17.791], [3.138, -0.198, 21.941], [4.884, 3.937, 22.239], [1.386, 2.562, 23.709], [-0.333, 9.164, 18.058], [8.191, 1.307, 19.782], [7.985, 8.539, 15.994], [-0.368, 6.524, 23.331], [4.223, 5.592, 15.058], [2.846, 7.583, 19.338], [8.383, 0.116, 23.755], [5.903, 3.352, 16.378], [6.636, 5.048, 21.947], [1.381, 3.935, 22.238], [3.136, 2.524, 21.752], [8.512, 6.667, 19.352], [9.7, 3.91, 15.571], [1.316, 10.012, 16.185], [0.594, 7.945, 15.634], [-0.369, 3.894, 18.129], [2.719, 6.332, 17.296], [9.559, 7.881, 13.952], [4.727, 5.233, 17.235], [3.033, 1.176, 18.134], [10.489, 2.437, 13.983], [9.063, 4.201, 12.729], [1.59, 8.844, 15.76], [3.139, 2.218, 15.442], [7.296, 8.734, 17.028], [4.594, 6.585, 19.243], [7.059, 2.864, 16.555], [9.52, 6.962, 10.354], [6.481, 5.075, 18.752], [3.276, 3.872, 18.113], [3.955, 1.4, 15.562], [7.314, 9.959, 17.536], [9.434, -0.021, 16.449]]}, "notes_on_the_results": {"known_limit": "Where our DFT code holds a lanthanide's 4f shell in the core, it uses pslibrary's PAW files with an added f projector. That projector was set by agreement with VASP, so a repeat in VASP isn't wholly independent. "}, "run_times": ["melt and quench of 2 cells with the learned potential PET-MAD, 64 runs (166 atoms): 3,417 to 6,874 s each on 4 vCPUs (AMD EPYC, Intel Xeon).", "r²SCAN relaxation in our DFT code, 124 runs (166 atoms): 164 to 922 s each on 16 vCPUs (AMD EPYC, Intel Xeon).", "HSE06 single point in our DFT code, 4 runs (166 atoms): 474 to 797 s each on 16 vCPUs (AMD EPYC, Intel Xeon)."]}